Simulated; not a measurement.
{"formula": "SrNiIn4", "space_group": "Cmcm", "property": "phonon spectrum", "method": {"name": "harmonic phonons by finite displacements in r²SCAN", "program": "The DFT code for the forces and phonopy 4.13 for the interpolation, with our own scripts for the force constants and sums", "known_error": "In our tests on crystals that r²SCAN makes metals without moments, the entropy at 298 K was typically 2% from the measured one and at worst 13% too low (13 crystals), the highest optical frequency at Γ, without any longitudinal shift, typically 4% and at worst 14% (14), and the zone's boundary wasn't tested."}, "notes": ["The force constants are from frozen waves at 12 distinct wavevectors, on a superlattice that is at least 14 Å across.", "The k-mesh stands for a supercell 44 Å across, and not the 48 or more that we aim at in a metal, to keep within our limits on one calculation's memory and time.", "The electrons are smeared by 0.15 eV, which weakens any anomaly that comes from the Fermi surface.", "The sums over the modes are given whether or not the crystal survives to each temperature, and leave out anharmonicity, thermal expansion and the electrons' part.", "The k-points can move a metal's low modes far: in our tests a denser mesh raised one by half in one metal, and made a large imaginary one real in another.", "An instability that the Fermi surface causes between the calculated wavevectors could be missed, as could a weak one to a uniform strain.", "The Debye temperature is that of a Debye spectrum with the same mean frequency, and can lie far from the usual one, which rests on the sound waves.", "The dispersion's lines are in the reciprocal axes of the conventional cell, and run from Γ up to the wave that doubles the primitive cell. A point with * is interpolated, which is least sure for the lowest branches, and can make a real mode imaginary.", "Wavevectors q are in the reciprocal axes of the conventional cell. After ≡ comes the shortest equivalent one."], "values": {"has_imaginary_modes": false, "highest_frequency_cm-1": 204, "optical_frequencies_at_gamma_cm-1": [51, 58, 60, 63, 65, 71, 74, 78, 84, 85, 88, 90, 91, 92, 98, 101, 106, 108, 121, 121, 123, 125, 126, 126, 131, 153, 155, 168, 169, 180, 187, 197, 204], "frequencies_at_zone_boundary_cm-1": {"q = (1/2, 1/2, 0)": [30, 56, 57, 61, 68, 68, 68, 68, 71, 75, 79, 80, 82, 83, 84, 87, 90, 92, 104, 106, 107, 111, 124, 124, 134, 137, 137, 138, 144, 149, 175, 176, 182, 182, 199, 201], "q = (1, 0, 0) ≡ (0, 1, 0)": [33, 37, 37, 41, 57, 58, 64, 66, 69, 75, 78, 78, 83, 86, 87, 87, 88, 93, 100, 109, 111, 120, 121, 125, 128, 129, 134, 136, 148, 155, 166, 168, 179, 185, 200, 204], "q = (1, 0, 1/2) ≡ (0, 1, 1/2)": [40, 40, 55, 55, 59, 59, 66, 66, 71, 71, 77, 77, 89, 89, 95, 95, 95, 95, 98, 98, 108, 108, 122, 122, 132, 132, 133, 133, 144, 144, 161, 161, 191, 191, 202, 202], "q = (0, 0, 1/2)": [42, 42, 50, 50, 57, 57, 66, 66, 73, 73, 79, 79, 88, 88, 90, 90, 100, 100, 102, 102, 106, 106, 116, 116, 133, 133, 139, 139, 143, 143, 161, 161, 191, 191, 202, 202], "q = (1/2, 1/2, 1/2)": [48, 48, 62, 62, 64, 64, 70, 70, 76, 76, 78, 78, 83, 83, 90, 90, 98, 98, 106, 106, 112, 112, 119, 119, 136, 136, 139, 139, 146, 146, 164, 164, 194, 194, 198, 198]}, "dispersion_cm-1": {"(ζ, 0, 0)": {"ζ = 0": [0, 0, 0, 51, 58, 60, 63, 65, 71, 74, 78, 84, 85, 88, 90, 91, 92, 98, 101, 106, 108, 121, 121, 123, 125, 126, 126, 131, 153, 155, 168, 169, 180, 187, 197, 204], "ζ = 1/2*": [30, 56, 57, 62, 67, 68, 69, 69, 70, 75, 78, 79, 80, 85, 86, 87, 88, 93, 103, 104, 111, 111, 120, 126, 134, 137, 137, 138, 144, 149, 175, 176, 182, 182, 200, 200], "ζ = 1": [33, 37, 37, 41, 57, 58, 64, 66, 69, 75, 78, 78, 83, 86, 87, 87, 88, 93, 100, 109, 111, 120, 121, 125, 128, 129, 134, 136, 148, 155, 166, 168, 179, 185, 200, 204]}, "(0, ζ, 0)": {"ζ = 0": [0, 0, 0, 51, 58, 60, 63, 65, 71, 74, 78, 84, 85, 88, 90, 91, 92, 98, 101, 106, 108, 121, 121, 123, 125, 126, 126, 131, 153, 155, 168, 169, 180, 187, 197, 204], "ζ = 1/2*": [19, 20, 34, 46, 55, 59, 60, 68, 71, 78, 80, 82, 84, 84, 85, 88, 91, 97, 99, 107, 111, 121, 121, 125, 126, 128, 131, 132, 151, 155, 168, 168, 180, 186, 198, 204], "ζ = 1": [33, 37, 37, 41, 57, 58, 64, 66, 69, 75, 78, 78, 83, 86, 87, 87, 88, 93, 100, 109, 111, 120, 121, 125, 128, 129, 134, 136, 148, 155, 166, 168, 179, 185, 200, 204]}, "(0, 0, ζ)": {"ζ = 0": [0, 0, 0, 51, 58, 60, 63, 65, 71, 74, 78, 84, 85, 88, 90, 91, 92, 98, 101, 106, 108, 121, 121, 123, 125, 126, 126, 131, 153, 155, 168, 169, 180, 187, 197, 204], "ζ = 1/4*": [23, 27, 38, 53, 57, 61, 65, 66, 67, 71, 79, 83, 86, 88, 92, 93, 95, 96, 100, 105, 108, 111, 115, 125, 126, 132, 132, 133, 148, 156, 158, 166, 185, 192, 198, 204], "ζ = 1/2": [42, 42, 50, 50, 57, 57, 66, 66, 73, 73, 79, 79, 88, 88, 90, 90, 100, 100, 102, 102, 106, 106, 116, 116, 133, 133, 139, 139, 143, 143, 161, 161, 191, 191, 202, 202]}}, "density_of_states": {"bin_width_cm-1": 20, "percent_of_modes": [0, 2, 9, 20, 19, 12, 15, 6, 6, 8, 3]}, "mean_frequency_cm-1": 108, "mean_frequency_by_element_cm-1": {"Sr": 112, "Ni": 156, "In": 96}, "debye_temperature_of_the_mean_frequency_K": 208, "widest_gap_cm-1": 0, "zero_point_energy_meV_per_atom": 20.2, "vibrational_free_energy_meV_per_atom": {"50 K": 19, "100 K": 12, "200 K": -16, "298 K": -56, "600 K": -223, "1000 K": -504}, "vibrational_entropy_J_per_K_mol_atoms": {"50 K": 7.2, "100 K": 18.8, "200 K": 34.1, "298 K": 43.7, "600 K": 60.9, "1000 K": 73.6}, "isochoric_heat_capacity_J_per_K_mol_atoms": {"50 K": 12.6, "100 K": 20.1, "200 K": 23.5, "298 K": 24.3, "600 K": 24.8, "1000 K": 24.9}, "isochoric_specific_heat_at_298_K_J_per_g_K": 0.241, "mean_on_site_force_constant_N_per_m": {"Sr": 70, "Ni": 91, "In": 72}, "rms_displacement_along_one_axis_at_298_K_Å": {"Sr": 0.1, "Ni": 0.096, "In": 0.109}, "rms_displacement_along_one_axis_at_0_K_Å": {"Sr": 0.044, "Ni": 0.046, "In": 0.043}, "rms_displacement_by_axis_at_298_K_Å": {"Sr": {"a": 0.098, "b": 0.096, "c": 0.106}, "Ni": {"a": 0.096, "b": 0.097, "c": 0.095}, "In": {"a": 0.107, "b": 0.106, "c": 0.114}}}, "structure": {"cell": {"a": 4.488, "b": 17.168, "c": 7.316}, "sites": [["Sr", "4c", 0, 0.3797, 0.25], ["Ni", "4c", 0, 0.7256, 0.25], ["In", "4a", 0, 0, 0], ["In", "4c", 0, 0.5769, 0.25], ["In", "8f", 0, 0.1906, 0.0502]], "relaxed_in": "r²SCAN", "starting_structure": "a calculated one from the Materials Project"}, "ground_state": {"method": "r²SCAN", "program": "dft", "energy_above_hull_meV_per_atom": 16, "magnetic_order": "none"}, "notes_on_the_results": {"notes": ["The zone's boundary is listed only where a wave doubles the cell. The softest mode there has 99% of its kinetic energy on In. In moves furthest.", "The spectrum has no gap wider than 6 cm⁻¹."]}, "run_times": {"this_property": ["r²SCAN single point (12 atoms, 288 k-points): 42 s on 4 vCPUs (AMD EPYC).", "r²SCAN single point, 103 runs: from 29 s (12 atoms, 288 k-points) to 11 min (72 atoms, 48 k-points) on 16 vCPUs, summing to 6.1 h.", "phonopy, phonon spectrum and thermal properties from given force constants (12 atoms): 2 s on 4 vCPUs (AMD EPYC).", "phonopy, phonon density of states from given force constants (12 atoms): 2 s on 4 vCPUs (AMD EPYC).", "phonopy, phonon dispersion from given force constants (12 atoms): 1 s on 4 vCPUs (AMD EPYC).", "Together these used 97 vCPU-hours."]}}